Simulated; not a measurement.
{"formula": "HoNi4Cd", "space_group": "F-43m", "property": "electric field gradients and quadrupole couplings", "method": {"name": "r²SCAN", "program": "our DFT code", "known_error": "In our tests on 74 crystals, none a known magnet or with a U, 83 quadrupole couplings lay typically 10% from the measured ones, but small ones can be far off, and in four salts with nearly degenerate d orbitals Fe's Mössbauer splittings were mostly 1.6 to 3 times too large."}, "notes": ["The gradients are for atoms at rest. Vzz is the tensor's principal value of largest size. A coupling is the size of eQVzz/h, for the isotope's tabulated quadrupole moment Q (Stone, IAEA, INDC(NDS)-0833, 2021).", "The gradient at Ni is less sure than the known error says. In our repeats of gradients over 0.3 × 10²¹ V/m² that passed our other checks, our DFT code's and VASP's sizes differed by over a quarter at 17 of 48 sites of Ni and 12 of 44 of Ir, against 4% of all others.", "The gradients are those of the magnetic state, whose order, uneven filling of the orbitals or slight distortion can give a site a gradient or an asymmetry that the structure's symmetry forbids. Where it makes a site's atoms differ, the largest is given. An NQR line leaves out the hyperfine field of that order, which would split it.", "In our tests on five metals of lanthanides with 4f in the core, each relaxed in both codes, our DFT code's and VASP's gradients at atoms other than the lanthanide and Pt differed by up to a quarter, and small ones and their asymmetries by more.", "Any hyperfine field from the 4f moments of Ho is left out.", "The remaining notes are on the crystal's structure and ground state.", "Ho is calculated as trivalent, with its 4f electrons held in the core, so their moment and levels are left out. Its PAW file is pslibrary's, regenerated with an added f projector that was set by agreement with VASP."], "caution": "The crystal's structure or ground state is in some doubt; see the notes after the results.", "values": {"sites": {"Ho": {"Vzz_1e21_V_per_m2": 0.0}, "Ni": {"Vzz_1e21_V_per_m2": -1.75, "asymmetry": 0.0, "Vzz_axis": "along ⟨111⟩", "isotope": "61Ni", "quadrupole_coupling_size_MHz": 6.84, "highest_NQR_line_MHz": 3.42}, "Cd": {"Vzz_1e21_V_per_m2": 0.0}}}, "structure": {"cell": {"a": 6.939}, "sites": [["Ho", "4a", 0, 0, 0], ["Ni", "16e", 0.624, 0.624, 0.624], ["Cd", "4c", 0.25, 0.25, 0.25]], "relaxed_in": "r²SCAN", "starting_structure": "a calculated one from the Materials Project"}, "ground_state": {"method": "r²SCAN", "program": "our DFT code", "energy_above_hull_meV_per_atom": 0, "magnetic_order_without_4f_moments": "ferromagnetic", "kind_of_order_is_decided_in_this_method": false}, "notes_on_the_results": {"notes": ["Among the atoms of Ni, Vzz lies along 4 different directions.", "By Löwdin's projections, Ni's d orbitals hold 8.90 electrons, and dxy + dx²−y² − (dxz + dyz)/2 − dz² is +0.14, with z along the axis of Vzz. These counts move charge from anions to cations, so they compare only between sites with like neighbours, and to about 0.03 electron. A positive imbalance makes Vzz more positive, but uneven p orbitals, which aren't counted, often outweigh it.", "The remaining notes are on the crystal's structure and ground state.", "The magnetic order is undecided, since the lowest states are too close to rank with confidence. DFT often gives a metal weak moments, outside its 4f shells, that the real one lacks, so this one's may not be real."]}, "run_times": {"this_property": ["Our DFT code, r²SCAN single point with electric field gradients (6 atoms, 17×17×17 k-mesh, spin-polarised): 51 s on 16 vCPUs (AMD EPYC).", "Our DFT code, r²SCAN single point with electric field gradients (6 atoms, 13×13×13 k-mesh, spin-polarised): 87 s on 4 vCPUs (AMD EPYC).", "Our DFT code, r²SCAN single point (6 atoms, 1,024 k-points, spin-polarised): 64 s on 4 vCPUs (AMD EPYC).", "Together these used 24 vCPU-minutes."]}}